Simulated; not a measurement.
{"formula": "Ta2VCo9", "space_group": "P4/mmm", "property": "optical response and colour of a metal", "method": {"name": "r²SCAN", "program": "dft", "known_error": "In our tests on 21 metals, its reflectance near 633 nm missed the measured one by 4 percentage points in the median, but by 19 to 28 in copper, TiN and AuAl₂, and in an earlier test by 38 in VN."}, "notes": ["The spectrum is that of independent particles, without local fields or spin–orbit coupling. The free electrons' damping isn't calculated, but taken as 0.1 eV. The transitions between bands are smeared by 0.1 eV, and their lifetimes, which would smooth peaks and dips, are left out.", "A reflectance is a flat surface's at normal incidence, and the colour is that of its mirror reflection in daylight. They and ε are means over polarisations. The film is free-standing and has that mean ε, and the sunlight is AM1.5G. The sphere is far smaller than the wavelength, and a value for a range is a mean over photon energy.", "These are the figures of the magnetic order that is given, and can change much with that order. The plasma energy and colour can be far off if the moments are false.", "The lowest plasmon is taken as the first energy at which ε₁ rises through zero with an ε₂ under 2, or under 5 if that zero is sharp. The strongest peak of energy loss can lie far higher. Over 8 eV ε₁ often grazes zero, so the plasmon can be many eV wide, and another zero could have counted. Its energy hasn't been tested against measurement.", "The remaining notes are on the crystal's structure and ground state.", "r²SCAN puts the magnetic metals Cr, Fe and Co too low in energy beside many of their compounds, so one that has been made can seem unstable, most of all where that element is among its competing phases.", "r²SCAN can give a metal moments that are too large, or that the real one lacks, and can choose the wrong order."], "structure": {"cell": {"a": 3.595, "c": 10.704}, "sites": [["Ta", "2g", 0, 0, 0.3318], ["V", "1a", 0, 0, 0], ["Co", "1c", 0.5, 0.5, 0], ["Co", "2e", 0, 0.5, 0.5], ["Co", "2h", 0.5, 0.5, 0.3286], ["Co", "4i", 0, 0.5, 0.1569]], "relaxed_in": "r²SCAN", "starting_structure": "a calculated one from the Alexandria database"}, "values": {"unscreened_plasma_energy_of_free_electrons_eV": 3.66, "least_unscreened_plasma_energy_over_polarisations_eV": 3.01, "polarisation_of_plasmon_and_onset": "across c", "lowest_plasmon_eV": 16.58, "interband_onset_eV": null, "reflectance_percent": {"450 nm": 65, "550 nm": 63, "633 nm": 63, "650 nm": 63}, "permittivity_at_633_nm": {"ε1": 11, "ε2": 46}, "interband_ε2": {"0.5 eV": 27, "0.75 eV": 26, "1 eV": 25, "1.25 eV": 35, "1.5 eV": 44, "2 eV": 46, "3 eV": 32, "5 eV": 7.9}, "colour_CIELAB": {"L*": 83, "a*": 2, "b*": -1, "C*": 2}, "sunlight_absorbed_by_an_opaque_piece_percent": 38, "daylight_through_a_10_nm_film_percent": 9, "width_of_hyperbolic_range_eV": 0.0, "absorption_of_a_small_sphere_in_water_um2_per_um3": {"400 to 700 nm": 6.7, "700 to 1350 nm": 2.2}, "mean_interband_ε2_from_800_to_2500_nm": 31}, "ground_state": {"method": "r²SCAN", "program": "dft", "energy_above_hull_meV_per_atom": 33, "magnetic_order": "ferrimagnetic"}, "notes_on_the_results": {"notes": ["The free electrons' plasma energy is 3.66 eV (4.0 across c and 3.0 along c). The plasmon is given for light polarised across c, where the crystal conducts best. That polarisation's ε₁ first rises through zero at 0.61 eV, but with an ε₂ of 34 that is too damped to count as a plasmon. The lowest zero that is sharp, or has little loss, is the plasmon at 16.58 eV.", "Up to 8 eV, the mean ε₂ of the transitions between bands has a local peak of 46 at 1.7 eV. For light polarised across c, the ε₂ of the transitions between bands is already over 1 at 0.3 eV, the lowest energy that is looked at, so no onset is given. A clear window, in which it stays under 1 just above the plasmon, is looked for only where the plasmon lies under 5 eV.", "The absorption of a small sphere of it in water has no strong, clear peak between 0.5 and 5 eV, but rises to 59 μm² per μm³ by 5 eV. The sphere's plasmon needs ε₁ near −3.5 and a small ε₂.", "From 2.53 eV to 2.68 eV, ε₁ is negative for one polarisation and positive for another, and that is the widest of several such stretches. But to count as hyperbolic it has to be larger in size than ε₂ in both, and no such range is 0.05 eV wide. Within that stretch it comes nearest at 2.61 eV, where ε is 2.7 + 38i across c and −2.4 + 37i along c."]}, "run_times": {"this_property": ["r²SCAN single point with independent-particle optics (12 atoms, 600 k-points, 300-point k-mesh for the optics, 205 bands, k·p interpolation between the k-points, spin-polarised): 88 s on 16 vCPUs (AMD EPYC)."]}}